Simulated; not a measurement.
{"formula": "KNi(CO3)2", "space_group": "R-3", "property": "band gap", "method": {"name": "HSE06, without phonons or spin–orbit coupling", "program": "dft", "known_error": "In our tests HSE06 and r²SCAN disagreed on which magnets are half-metals, as on Co₂MnSi and Co₂FeSi, and we have no test of one spin's gap against measurement."}, "notes": ["HSE06 exaggerates a metal's splitting of the spins, and can make a half-metal of one that really has no such gap, or no moments.", "The calculation keeps the crystal's symmetry, so it could miss a gap that needs orbitals or charges to order, or atoms to pair.", "The remaining notes are on the crystal's structure and ground state.", "r²SCAN+U can choose the wrong magnetic order, or give one to a crystal that really has none."], "caution": "The crystal's structure or ground state is in some doubt; see the notes after the results.", "structure": {"cell": {"a": 4.774, "c": 18.538}, "sites": [["K", "3a", 0, 0, 0], ["Ni", "3b", 0, 0, 0.5], ["C", "6c", 0, 0, 0.2276], ["O", "18f", 0.0363, 0.284, 0.2294]], "relaxed_in": "r²SCAN+U (U = 2.4 eV on Ni)", "starting_structure": "a calculated one from the Alexandria database"}, "values": {"band_gap_eV": 0.0, "gap_of_one_spin_eV": 5.46, "sizes_of_the_largest_moments_within_atomic_spheres_μB": {"Ni": 1.57}}, "ground_state": {"method": "r²SCAN+U", "program": "dft", "energy_above_hull_meV_per_atom": 54, "band_gap_eV": 0.0, "magnetic_order": "ferromagnetic", "kind_of_order_is_decided_in_this_method": false}, "notes_on_the_results": {"notes": ["It is a half-metal in HSE06: the minority spin has a gap of 5.46 eV, with the Fermi level about 1.2 eV above the gap's lower edge.", "In r²SCAN+U it is a half-metal too.", "The remaining notes are on the crystal's structure and ground state.", "The magnetic order is undecided, since the lowest states are too close to rank with confidence.", "The crystal comes out as a metal with its U, which suits insulators: a U favours moments, and an order of charges or orbitals that would open a gap can be missed."]}, "run_times": {"this_property": ["HSE06 single point with band energies, 2 runs (10 atoms, 196 k-points, bands at 7 k-points, spin-polarised): 56 to 91 s each on 16 vCPUs (Intel Xeon).", "PBEsol+U single point, 2 runs (10 atoms, 25 k-points, spin-polarised): 7 to 8 s each on 4 vCPUs (Intel Xeon).", "PBEsol+U search for the lowest filling of the orbitals (10 atoms, 25 k-points, spin-polarised, light settings): 6 s on 4 vCPUs (Intel Xeon).", "Together these used 41 vCPU-minutes."]}}